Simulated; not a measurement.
{"formula": "BaMgTe2", "space_group": "Pnma", "property": "point defect", "of": {"defect": "interstitial Mg"}, "method": {"name": "r²SCAN+rVV10 supercell at one k-point, searched from several starting structures in PBEsol, corrected for its size, and set against HSE06's band edges", "program": "VASP 6.6.1, with our DFT code for the band edges and the permittivity, and pydefect 0.10.1 for the correction"}, "notes": ["Charges from +2 to 0 were calculated, in a supercell of 64 atoms whose images lie 12.2 Å apart. There, at one mean-value k-point, away from Γ, VASP relaxed eight defect structures with PBEsol, and then, with r²SCAN+rVV10, the best at each charge that the defect held. A relaxation stops, often at its first step in the second functional, once it is predicted to gain under 4 meV more in the first or 8 meV in the second, and that gain is counted. One that runs out of steps may have up to 50 meV left. The size correction (after Kumagai and Oba) uses a static permittivity of 11 to 25 by axis.", "Only its likeliest places were calculated, so a lower one may have been missed. Only the nearest neighbours are listed, so longer bonds may be left out.", "The remaining notes are on the crystal's structure and ground state.", "The gap in r²SCAN+rVV10 is typically 20 to 30% too narrow, by our tests.", "With spin–orbit coupling a gap in r²SCAN+rVV10 is usually too narrow, so it needn't be nearer the real one than the gap without."], "caution": "Some of these results are doubtful; see the notes after them.", "structure": {"cell": {"a": 8.009, "b": 4.632, "c": 14.987}, "sites": [["Ba", "4c", 0.1248, 0.25, 0.1408], ["Mg", "4c", 0.4112, 0.25, 0.8927], ["Te", "4c", 0.1259, 0.25, 0.7535], ["Te", "4c", 0.2201, 0.25, 0.4765]], "relaxed_in": "r²SCAN+rVV10", "starting_structure": "a calculated one from the Alexandria database"}, "values": {"host_band_gap_eV": 1.95, "stable_charges": [2, 1], "further_charges_may_be_stable": true, "transition_levels": [{"charges": "+2/+1", "above_valence_band_eV": null, "below_conduction_band_eV": null}], "formation_energy_with_fermi_level_at_valence_band_top_eV": {"+2": -1.37, "+1": null}, "formation_energy_with_fermi_level_in_mid_gap_eV": 0.58, "growth_for_these_energies": {"favours_the_defect": "most", "chemical_potentials_from_elements_at_0_K_eV": {"Mg": 0.0}, "in_equilibrium_with": ["the phases into which the crystal would decompose, in its place", "elemental Mg"]}, "opposite_growth": {"chemical_potentials_from_elements_at_0_K_eV": {"Mg": -1.97}, "in_equilibrium_with": ["the phases into which the crystal would decompose, in its place", "solid MgTe from the Materials Project", "solid MgTe₂ from the Materials Project"], "adds_to_formation_energy_eV": 1.97}, "unpaired_electrons": {"+2": 0, "+1": 1}}, "ground_state": {"method": "r²SCAN+rVV10", "program": "our DFT code", "energy_above_hull_meV_per_atom": 37, "magnetic_order": "none"}, "notes_on_the_results": {"notes": ["Aligned by the mean electrostatic potential, HSE06's valence-band top lies 0.27 eV below r²SCAN+rVV10's, and its conduction-band bottom 0.14 eV above r²SCAN+rVV10's, whose gap is 1.55 eV with the supercell's settings. These values leave out spin–orbit coupling, which narrows the ground state's gap by 0.12 eV. Unless it is said below, a deep level stays put while those edges move, so its depth changes by that edge's shift.", "It isn't known whether the defect can turn negative.", "At a charge of +2, it has 5 Te at 2.72 to 2.97 Å, 1 Ba at 3.15 Å and 2 Mg at 3.15 Å. At a charge of +1 the defect has the localised electron. 39% of its orbital is on one Ba, with 15% on one Mg nearby. The Ba's 7 bonds to Te, of 3.36 to 3.72 Å, change by between −0.04 and +0.07 Å.", "At a charge of 0 it or the atoms near it can rearrange, but the best such structure that was found misses being stable by 0.11 eV where it comes nearest: it has 3 Te at 2.70 to 2.83 Å, 2 Mg at 2.88 Å and 1 Ba at 3.14 Å.", "These energies put the crystal 37 meV per atom above its competing phases of other formulas, so it is taken as level with them, which narrows the chemical potentials' range or fixes them.", "The following capture's numbers are only for information, and aren't settled, since the energy of one of its two charges isn't. At a charge of +1 the defect can capture a hole from the valence-band top, which frees 1.76 eV. The atoms then move, by 4.2 amu^½ Å in mass-weighted distance, and give 0.43 eV to phonons, so the emission peaks at 1.33 eV. Of that relaxation, 0.12 eV is the correction for the cell's size, mostly for the ions' polarisation beyond it. The motion and its forces are only those within the cell. By the forces that set off that motion, the phonons' mean energy is 20 meV, and so the Huang–Rhys factor is 21. That makes the band 0.22 eV wide at half its height in the cold, and 0.36 eV at 300 K. The two states' parabolas cross 1.0 eV up, which is the classical barrier to capture without light. Any error in HSE06's gap passes into these energies.", "These further numbers aren't settled. By r²SCAN+rVV10's own states, at +2, +1 and 0, without the trapped one, (+1/0) lies 0.06 eV inside the conduction band.", "At a charge of +1 the electron is loosely trapped. In our tests such ones came out up to 1.1 eV deeper than in HSE06, so that charge's energy and levels aren't settled. Whether a charge more negative than +1 is stable isn't known, since that turns on an energy that this method can't give.", "These numbers aren't settled, and are only for information. With the Fermi level at the valence-band top, the formation energy came out at 0.39 eV at a charge of +1 and 2.32 eV or less at 0. A bound isn't a run's energy, but that of the next charge with a weakly bound carrier added. A localised carrier's energy is from an orbital of the distorted cell without it, and moves with its band edge from r²SCAN to HSE06. Counted from the valence-band top, the runs put the level (+2/+1) at 1.76 eV.", "With the Fermi level less than 0.69 eV above the valence-band top its energy is below zero, so it would form until it had pushed the Fermi level back."], "on_the_method": {"known_error": "This sort of defect wasn't checked systematically, but donors' levels deeper than 0.1 eV were 0.4 eV from measured ones on average, and anion vacancies' 0.6 eV; formation energies were 0.5 eV off for Schottky and Frenkel pairs, nearly all in halides, and a like calculation of neutral oxygen vacancies was 0.8 eV off."}}, "run_times": {"this_property": ["Our DFT code, r²SCAN single point, 2 runs (16 atoms): 25 s (24 k-points) and 34 s (72 k-points) on 4 vCPUs (Intel Xeon).", "Our DFT code, r²SCAN single point with band energies (16 atoms, 24 k-points, bands at 86 k-points): 40 s on 4 vCPUs (Intel Xeon 6975P-C).", "Our DFT code, r²SCAN single point with band energies (16 atoms, 24 k-points, bands at 7 k-points): 5 s on 16 vCPUs (AMD EPYC).", "Our DFT code, HSE06 single point (16 atoms, 30 k-points): 90 s on 32 vCPUs (AMD EPYC).", "Our DFT code, r²SCAN single point with band energies (16 atoms, 32 k-points, bands at 4 k-points): 21 s on 4 vCPUs (AMD EPYC).", "Our DFT code, r²SCAN DFPT Γ-point phonons, permittivity and Born charges with their ground state (16 atoms, 30 k-points, further k-points of its own for the field's response): 86 s on 16 vCPUs (AMD EPYC).", "pydefect, finite-size charge corrections, 12 runs: 2 to 3 s each on 4 vCPUs (Intel Xeon), summing to 27 s.", "Its runs, timed or not, include those on the perfect crystal, and any on an element, but not those behind its hull of competing phases."]}}